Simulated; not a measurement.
{"formula": "Ag2CdSnS4", "space_group": "Pc", "property": "surface energy and band edges", "of": {"face": "(0 0 1)", "terminations": ["AgCdS2, with AgSnS2 at 2.05 Å beneath it as cut", "AgSnS2, with AgCdS2 at 2.05 Å beneath it as cut"]}, "method": {"name": "r²SCAN+rVV10 on a slab", "program": "dft"}, "notes": ["The cut breaks 4.2 Ag–S (2.54 to 2.55 Å), 2.1 Cd–S (2.53 Å) and 2.1 Sn–S (2.42 Å) bonds per nm², for the two new faces together.", "The slab's two sides differ, so its energy and stress are their means, and any pair of numbers is in the order of the terminations.", "The slab is bare and stoichiometric. A learned potential (PET-OMat) chose its cut.", "The values leave out spin–orbit coupling.", "The remaining notes are on the crystal's structure and ground state.", "r²SCAN+rVV10 puts Cu's and Ag's filled d levels too high, so such a compound's gap is typically 0.6 to 1.1 eV too narrow, and can close."], "caution": "Some of these results are doubtful; see the notes after them.", "structure": {"cell": {"a": 6.73, "b": 7.037, "c": 10.608, "beta": 129.5}, "sites": [["Ag", "2a", 0, 0.1566, 0], ["Ag", "2a", 0.2629, 0.3293, 0.7515], ["Cd", "2a", 0.7474, 0.324, 0.2448], ["Sn", "2a", 0.4981, 0.1742, 0.4981], ["S", "2a", 0.1353, 0.3306, 0.2552], ["S", "2a", 0.3736, 0.1474, 0.9961], ["S", "2a", 0.6271, 0.3324, 0.7421], ["S", "2a", 0.8579, 0.1781, 0.5]], "relaxed_in": "r²SCAN+rVV10", "starting_structure": "a calculated one from the Open Quantum Materials Database", "slab": {"atoms": 48, "thickness_A": 24.6, "surface_cell": {"a": 6.73, "b": 7.04, "gamma": 90.0}}}, "values": {"mean_surface_energy_J_per_m2": null, "ionisation_energy_eV": null, "electron_affinity_eV": null}, "ground_state": {"method": "r²SCAN+rVV10", "program": "dft", "energy_above_hull_meV_per_atom": 6, "magnetic_order": "none"}, "notes_on_the_results": {"notes": ["As cut, the slab has an electric field inside, from a polar cut or from charge that passes between its sides, and it wasn't relaxed. Another termination of this face needn't have one. Such a field tilts a slab's levels, and makes its energy depend on its thickness. So its figures are unreliable, and none is given as a value."], "on_the_method": {"known_error": "None applies, since it gives no value."}}, "run_times": {"this_property": ["The learned potential PET-OMat, first guess at the structure, which DFT may not use (16 atoms): 16 s on 4 vCPUs (AMD EPYC).", "The learned potential PET-OMat, screening and relaxations of candidate slabs, 5 runs (at most 128 atoms): from 27 s (1 face) to 8.1 min (16 faces) on 16 vCPUs, summing to 15 min.", "r²SCAN+rVV10 relaxation in a fixed cell, 2 runs (12 k-points, cell with vacuum, 5 steps): 35 s (32 atoms) and 60 s (48 atoms) on 16 vCPUs (AMD EPYC).", "r²SCAN+rVV10 single point, 25 runs: from 13 s (16 atoms, 100 k-points) to 3.4 min (48 atoms, 72 k-points, cell with vacuum) on 16 vCPUs (AMD EPYC), summing to 30 min.", "r²SCAN+rVV10 single point (32 atoms, 6 k-points, cell with vacuum): 36 s on 4 vCPUs (AMD EPYC).", "r²SCAN+rVV10 single point with band energies (48 atoms, 20 k-points, bands at 20 k-points, cell with vacuum): 93 s on 16 vCPUs (AMD EPYC).", "r²SCAN+rVV10 single point with band energies (16 atoms, 54 k-points, bands at 1 k-point): 26 s on 4 vCPUs (AMD EPYC).", "HSE06 single point (16 atoms, 54 k-points): 37 s on 32 vCPUs (AMD EPYC).", "HSE06 single point (32 atoms, 6 k-points, cell with vacuum): 99 s on 16 vCPUs (AMD EPYC).", "Together these used 14 vCPU-hours.", "These runs were for 8 cuts of its faces together."]}}